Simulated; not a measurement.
{"subject": "Diffusion of one Rh adatom on Rh(111) with Cu in a quarter of its top layer", "series": ["Rh adatoms on Rh(111), with a solute in a quarter of its top layer, in which the solute changes"], "substrate": "The cell has Cu₄Rh₆₀ and one adatom, in 10.69 × 10.69 Å at 60°, and is 22.1 Å high. It was cut from the fcc crystal (a = 3.780 Å in PBEsol), with close-packed rows along x, and its lowest 32 atoms are held. The added element's arrangement is a chosen model, p(2×2), and wasn't compared with others, such as mixed, clustered or misfitted ones. The clean slab was relaxed in each semilocal method, also from one random shake, which found nothing lower by over 0.02 eV. No other reconstruction was tried, whatever the real face does.", "method": {"PBEsol": "Plane-wave PAW in the DFT code, with a cutoff of 420 eV (the middle of a smooth one), 3 × 3 k-points centred on Γ, Gaussian smearing of 0.15 eV extrapolated to zero, and a dipole correction. Spin is collinear, with a free moment. Each site and saddle is converged to 0.03 eV/Å on DFT's own forces, and each saddle's DFT curvature along its path is negative or nearly zero, unless a doubt says otherwise. Forces had an SCF tolerance of 1e-6 eV an atom, which is looser than the default. Each energy had the default, and the program's search for lower electronic states. In a magnetic slab that search keeps the order of the slab's moments.", "r²SCAN+rVV10": "Converged in the same way at its own lattice constant (+0.2%), with a cutoff of 450 eV. Its points began at PBEsol's, and it had no search of its own for other sites or paths.", "RPBE": "Converged in the same way at its own lattice constant (+1.9%), with a cutoff of 420 eV. Its points began at PBEsol's, and it had no search of its own for other sites or paths.", "search": "The learned potential PET-MAD-S v1.6.0, corrected to this case's 15 PBEsol points, proposed the structures. From 9 unlike places it found 4 sites and traced 5 paths between sites, and 5 exchanges with one surface atom, of which DFT followed the lowest if it came within about 0.6 eV of the hops. Every energy here is DFT's, but which sites a saddle joins, and the stability of each point in other directions, rest on that corrected potential. An exchange that DFT didn't follow can still end far below the adatom's lowest site.", "left_out": "The energies have no zero-point or thermal part, and no spin–orbit coupling. The cell is neutral, and the surface has no defects but those named."}, "known_errors": ["No measurement on a strained, capped, alloyed or partly covered metal was compared. Against 87 measured barriers on flat faces, mostly of metals, r²SCAN+rVV10's median error is 26% (0.08 eV), more often too high than too low, which misses our mark of 20%. Between cases that share an adatom or a substrate and differ by over 0.1 eV, it has the right order in 169 of 186 pairs, with a mean error of 47% of the mean difference. The measurements have errors too, and those of different laboratories sometimes differ severalfold. On the 67 that all three have, the median errors are 25% in r²SCAN+rVV10, 26% in PBEsol and 19% in RPBE.", "Against 26 measured adsorption energies of metal atoms, nearly all on metals, r²SCAN+rVV10's median error is 26% (0.53 eV; always guessing the measured median gives 15%), and it binds too strongly in 21. That misses our mark of 10%.", "A harder search from other starts, begun on another potential, was made for 24 random cases of this sort. It changed none of 31 barriers by over 0.03 eV, and 2 more had a value in only one of the searches. Rearranged structures are only met by chance, and it met one over 0.1 eV below the usual search's lowest in 1 of those cases. In one its lowest site was 1.6 eV (20%) higher.", "In 15 random cases on flat metals, two more layers with a finer k-mesh and more vacuum changed barriers by a mean of 0.01 eV (2% of their mean size) and at most 0.03 eV, and adsorption energies by a mean of 0.04 eV (1% or less of their mean size) and at most 0.14 eV. In 1 case the larger cell gave no barrier. In one more the two cells' lowest sites were unlike structures, 2.8 eV apart.", "In 11 random cases on flat metals, a wider cell changed barriers by a mean of 0.01 eV (3% of their mean size) and at most 0.07 eV, and adsorption energies by a mean of 0.04 eV (1% of their mean size) and at most 0.11 eV. In one more the two cells' lowest sites were unlike structures, 1.1 eV apart."], "meanings": "An adsorption energy is from the clean slab and the free atom, and is negative where the atom binds. A barrier for hopping is the highest saddle on the lowest route that was found from the adatom's lowest site to a copy of it, less that site's energy. A structure counts as rearranged, and not as a site, if an atom of the slab has left its place, or if the adatom lies over 2 Å below where it would touch the slab from above (by covalent radii).", "doubts": ["Some of these results are doubtful; see the notes after them."], "energies_eV": {"barrier for hopping, in the easiest direction": {"PBEsol": 0.35, "r²SCAN+rVV10": 0.179, "RPBE": 0.365}, "adsorption energy": {"PBEsol": -5.068, "r²SCAN+rVV10": -4.158, "RPBE": -3.76}}, "agreement_between_methods": ["The barrier for hopping spans 0.186 eV among these 3 methods, or 62% of their mean size.", "The adsorption energy spans 1.308 eV among these 3 methods, or 30% of their mean size.", "They agree on the sign of each energy that more than one of them gives."], "rates_per_second": {"about": "At 25, 100, 250 and 400 °C, for crossing one copy of that saddle from the site that its barrier counts from, by transition-state theory with no tunnelling or recrossing. Every method takes PBEsol's prefactors, which treat the adatom alone, on a held slab, as a quantum harmonic oscillator. The prefactors haven't been checked against measurements, and an error of 0.1 eV in a barrier changes a rate 49-fold at 25 °C and 5.6-fold at 400 °C.", "hopping, in the easiest direction": {"prefactor": "2.1e12, 2.1e12, 2.1e12, 2.1e12 (from vibrations of 2.7, 2.7 and 6.0 THz at the site, and 3.8 and 5.7 THz across the saddle)", "PBEsol": "2.5e6, 3.9e7, 8.8e8, 5.0e9", "r²SCAN+rVV10": "2.0e9, 8.0e9, 3.9e10, 9.5e10", "RPBE": "1.4e6, 2.4e7, 6.3e8, 3.8e9", "fastest_over_slowest": "1.4e3, 3.3e2, 62, 25"}}, "routes_in_PBEsol": {"barrier for hopping, in the easiest direction": "Routes of this height span the whole plane. On the corrected potential one of them has 4 moves, of 1.4, 1.6, 1.6 and 1.4 Å, and advances by (5.3, 0.0) Å."}, "sites_and_saddles_in_PBEsol": {"lowest site": {"place": "an fcc hollow (above no atom of the second layer)", "nearest_neighbours_A": "3 Rh at 2.45", "height_over_the_clean_slab's_outermost_atom_A": 1.89, "most_displaced_atom_of_the_slab": "Rh, by 0.06 Å", "adatom's_Bader_charge_e": 0.0, "adatom's_Hirshfeld_moment_muB": 0.0, "change_in_the_work_function_eV": -0.4, "atoms_around_the_adatom_A": "Rh 0.00 0.00 0.00; Rh 0.00 1.58 -1.87; Rh 1.37 -0.79 -1.88; Rh -1.37 -0.79 -1.88; Cu 2.67 1.54 -1.87; Cu 0.00 -3.09 -1.87; Cu -2.67 1.54 -1.87"}, "saddle of the hop": {"energy_over_the_lowest_site_eV": 0.35, "place": "0.2 Å from a bridge", "nearest_neighbours_A": "1 Rh at 2.36, 1 Cu at 2.37, 1 Rh at 2.63", "height_over_the_clean_slab's_outermost_atom_A": 1.73, "most_displaced_atom_of_the_slab": "Cu, by 0.23 Å", "adatom's_Bader_charge_e": -0.04, "adatom's_Hirshfeld_moment_muB": 0.11, "cell's_moment_muB": 0.21, "change_in_the_work_function_eV": -0.33, "adatom's_rough_share_of_the_motion_along_the_path": 0.88, "atoms_around_the_adatom_A": "Rh 0.00 0.00 0.00; Rh 0.92 -1.25 -1.77; Cu -0.54 1.43 -1.81; Rh -1.72 -1.03 -1.70; Rh 2.09 1.19 -1.71; Rh -3.16 1.24 -1.76; Rh -0.48 -3.45 -1.77; Rh 0.87 0.44 -3.90; Rh 0.88 3.60 -1.76; Rh 3.56 -1.10 -1.77"}}, "clean_surface": {"work_function_eV": {"PBEsol": 5.19, "r²SCAN+rVV10": 5.08, "RPBE": 4.84}, "top_layer's_d_band_centre_from_the_Fermi_level_eV": {"PBEsol": {"Cu": -2.19, "Rh": -1.72}}, "largest_Hirshfeld_moment_of_an_atom_muB": {"PBEsol": 0.0, "r²SCAN+rVV10": 0.77, "RPBE": 0.0}}, "free_atom": {"moment_muB": {"PBEsol": 3.0, "r²SCAN+rVV10": 3.0, "RPBE": 3.0}}, "notes_on_the_results": {"doubts": ["For the clean slab, the program warned in r²SCAN+rVV10 that it couldn't confirm the electronic state as the lowest.", "The clean slab is magnetic in r²SCAN+rVV10 (up to 0.77 μB on an atom), but not in PBEsol and RPBE. That magnetism may be an error of the functional, which its values then carry."]}, "run_times": ["r²SCAN+rVV10 relaxation of a bulk metal in the DFT code (1 atoms): 9 s on 8 vCPUs (AMD EPYC).", "r²SCAN+rVV10 relaxation of a clean slab (64 atoms): 977 s on 16 vCPUs (AMD EPYC).", "PBEsol relaxation of a bulk metal in the DFT code (1 atoms): 8 s on 8 vCPUs (AMD EPYC).", "PBEsol relaxation of a clean slab, 2 runs (64 atoms): 77 to 316 s each on 16 vCPUs (AMD EPYC).", "search for sites and paths on the learned potential PET-MAD-S v1.6.0 (65 atoms): 613 s on 8 vCPUs (AMD EPYC).", "PBEsol single points that steer the search in the DFT code, 4 runs (65 atoms): 149 to 251 s each on 16 vCPUs (AMD EPYC, Intel Xeon).", "search for sites and paths on the learned potential PET-MAD-S v1.6.0, corrected to the DFT points so far, 2 runs (65 atoms): 256 to 338 s each on 8 vCPUs (AMD EPYC).", "PBEsol points that settle a minimum, and its search for lower states, in the DFT code (65 atoms): 372 s on 16 vCPUs (AMD EPYC).", "PBEsol points that settle a saddle, and its search for lower states, in the DFT code, 2 runs (65 atoms): 533 to 1,187 s each on 16 vCPUs (AMD EPYC, Intel Xeon).", "PBEsol single point of a clean slab, with the search for lower states, in the DFT code (64 atoms): 442 s on 16 vCPUs (Intel Xeon).", "PBEsol states of a free atom in the DFT code (1 atoms): 15 s on 8 vCPUs (AMD EPYC).", "PBEsol single points for the adatom's vibrations in the DFT code, 2 runs (65 atoms): 173 to 380 s each on 16 vCPUs (AMD EPYC, Intel Xeon).", "r²SCAN+rVV10 single point of a clean slab, with the search for lower states, in the DFT code (64 atoms): 433 s on 16 vCPUs (AMD EPYC).", "r²SCAN+rVV10 states of a free atom in the DFT code (1 atoms): 35 s on 8 vCPUs (AMD EPYC).", "r²SCAN+rVV10 points that settle a minimum, and its search for lower states, in the DFT code (65 atoms): 821 s on 16 vCPUs (Intel Xeon).", "r²SCAN+rVV10 points that settle a saddle, and its search for lower states, in the DFT code, 2 runs (65 atoms): 438 to 732 s each on 16 vCPUs (AMD EPYC, Intel Xeon).", "RPBE relaxation of a bulk metal in the DFT code (1 atoms): 8 s on 8 vCPUs (AMD EPYC).", "RPBE relaxation of a clean slab, 2 runs (64 atoms): 47 to 343 s each on 16 vCPUs (AMD EPYC, Intel Xeon).", "RPBE single point of a clean slab, with the search for lower states, in the DFT code (64 atoms): 225 s on 16 vCPUs (AMD EPYC).", "RPBE states of a free atom in the DFT code (1 atoms): 13 s on 8 vCPUs (AMD EPYC).", "RPBE points that settle a minimum, and its search for lower states, in the DFT code (65 atoms): 581 s on 16 vCPUs (Intel Xeon).", "RPBE points that settle a saddle, and its search for lower states, in the DFT code, 2 runs (65 atoms): 488 to 574 s each on 16 vCPUs (Intel Xeon)."]}